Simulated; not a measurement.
{"series": "Crystals in Pm-3m with 3 Ag and 1 X in the primitive cell: Hall coefficients", "what_changes": "the element X, and at times its site or the structure's type", "about": "These values are gathered from the members' own records, and the series may have further members that aren't given here. A pair of members is compared in the methods that have both. The methods disagree on it if two put it in opposite orders, each by more than any stated margin, and it's otherwise too close to tell if one is within that margin. Signs are counted likewise. A percentage is null where the mean size is within the margin. Agreement between methods doesn't show that they're right.", "quantities": [{"quantity": "the mean weak-field Hall coefficient at 295 K, for equal mean free paths, in 1e-10 m³/C", "methods_and_checks": ["Plane-wave PAW DFT, on perfect crystals at zero pressure, some of which may really be disordered, or stable only at another pressure or temperature. The main method is r²SCAN. Every method takes the main one's 0 K lattice. The transport is semiclassical, and the scattering isn't calculated: all states are assumed to have equal paths. The mean is a third of the Hall tensor's trace, and is negative for electrons. Our Hall coefficients missed their lab check, which was fixed beforehand for equal paths. In 15 nonmagnetic compounds at room temperature, two of them silicides and none an aluminide, the main method's differed from the measured ones by a median 59%, with one sign wrong, and 5 of 14 elements' signs were wrong too. For equal times the compounds' differed by 57%, with no sign wrong. With the phonons' own scattering they differed by 39%, with no sign wrong, in the 14 that gave a value. Most of the measurements are of films or were read off figures, and three doubtful ones were left out. Other studies of three of our worst misses, which we looked for only afterwards, differ from those used by up to tenfold and lie nearer to ours, so these figures may overstate our errors up to twofold."], "members": [{"member": "MgAg3 (Pm-3m)", "note": "In r²SCAN its bands' parts of the mean Hall coefficient for equal paths nearly cancel, so unequal scattering could change even its sign.", "r²SCAN": -0.314, "PBEsol": -0.361, "LAK": -0.313, "HSE06": -0.324, "r²SCAN with spin–orbit coupling": -0.316}, {"member": "Ag3In (Pm-3m)", "note": "In HSE06 the program warned of a possible lower state, with a gap or unpaired spins, though true metals can get that warning too. None was searched for. In r²SCAN its bands' parts of the mean Hall coefficient for equal paths nearly cancel, so unequal scattering could change even its sign.", "r²SCAN": -0.015, "PBEsol": 0.018, "LAK": -0.053, "HSE06": -0.027, "r²SCAN with spin–orbit coupling": -0.041}, {"member": "PtAg3 (Pm-3m)", "note": "In r²SCAN its bands' parts of the mean Hall coefficient for equal paths nearly cancel, so unequal scattering could change even its sign.", "r²SCAN": -0.625, "PBEsol": -0.698, "LAK": -0.595, "HSE06": -0.47, "r²SCAN with spin–orbit coupling": -1.78}], "agreement": {"margin": 0.05, "all methods": {"on_each_member's_sign": {"agree": 2, "disagree": 0, "too_close_to_tell": 1}, "on_each_pair's_order": {"agree": 3, "disagree": 0}}, "PBEsol against r²SCAN": {"on_each_member's_sign": {"agree": 2, "disagree": 0, "too_close_to_tell": 1}, "on_each_pair's_order": {"agree": 3, "disagree": 0}, "mean_difference": -0.029, "mean_absolute_difference_as_percent_of_the_mean_size": 16.0, "mean_absolute_difference_in_changes_between_members_as_percent_of_their_mean_size": 17.4}, "LAK against r²SCAN": {"on_each_member's_sign": {"agree": 2, "disagree": 0, "too_close_to_tell": 1}, "on_each_pair's_order": {"agree": 3, "disagree": 0}, "mean_difference": -0.00233, "mean_absolute_difference_as_percent_of_the_mean_size": 7.2, "mean_absolute_difference_in_changes_between_members_as_percent_of_their_mean_size": 11.1}, "HSE06 against r²SCAN": {"on_each_member's_sign": {"agree": 2, "disagree": 0, "too_close_to_tell": 1}, "on_each_pair's_order": {"agree": 3, "disagree": 0}, "mean_difference": 0.0443, "mean_absolute_difference_as_percent_of_the_mean_size": 18.6, "mean_absolute_difference_in_changes_between_members_as_percent_of_their_mean_size": 27.4}, "r²SCAN with spin–orbit coupling against r²SCAN": {"on_each_member's_sign": {"agree": 2, "disagree": 0, "too_close_to_tell": 1}, "on_each_pair's_order": {"agree": 3, "disagree": 0}, "mean_difference": -0.394, "mean_absolute_difference_as_percent_of_the_mean_size": 124.0, "mean_absolute_difference_in_changes_between_members_as_percent_of_their_mean_size": 189.0}}}, {"quantity": "the mean weak-field Hall coefficient at 295 K, for equal relaxation times, in 1e-10 m³/C", "methods_and_checks": ["Plane-wave PAW DFT, on perfect crystals at zero pressure, some of which may really be disordered, or stable only at another pressure or temperature. The main method is r²SCAN. Every method takes the main one's 0 K lattice. The transport is semiclassical, and the scattering isn't calculated: all states are assumed to have equal times. The mean is a third of the Hall tensor's trace, and is negative for electrons. Our Hall coefficients missed their lab check, which was fixed beforehand for equal paths. In 15 nonmagnetic compounds at room temperature, two of them silicides and none an aluminide, the main method's differed from the measured ones by a median 59%, with one sign wrong, and 5 of 14 elements' signs were wrong too. For equal times the compounds' differed by 57%, with no sign wrong. With the phonons' own scattering they differed by 39%, with no sign wrong, in the 14 that gave a value. Most of the measurements are of films or were read off figures, and three doubtful ones were left out. Other studies of three of our worst misses, which we looked for only afterwards, differ from those used by up to tenfold and lie nearer to ours, so these figures may overstate our errors up to twofold."], "members": [{"member": "MgAg3 (Pm-3m)", "note": "In r²SCAN its bands' parts of the mean Hall coefficient for equal paths nearly cancel, so unequal scattering could change even its sign.", "r²SCAN": -0.476, "PBEsol": -0.409, "LAK": -0.541, "HSE06": -0.459, "r²SCAN with spin–orbit coupling": -0.47}, {"member": "Ag3In (Pm-3m)", "note": "In HSE06 the program warned of a possible lower state, with a gap or unpaired spins, though true metals can get that warning too. None was searched for. In r²SCAN its bands' parts of the mean Hall coefficient for equal paths nearly cancel, so unequal scattering could change even its sign.", "r²SCAN": -0.222, "PBEsol": -0.157, "LAK": -0.269, "HSE06": -0.208, "r²SCAN with spin–orbit coupling": -0.21}, {"member": "PtAg3 (Pm-3m)", "note": "In r²SCAN its bands' parts of the mean Hall coefficient for equal paths nearly cancel, so unequal scattering could change even its sign.", "r²SCAN": -1.07, "PBEsol": -1.1, "LAK": -0.985, "HSE06": -1.05, "r²SCAN with spin–orbit coupling": -1.62}], "agreement": {"margin": 0.05, "all methods": {"on_each_member's_sign": {"agree": 3, "disagree": 0}, "on_each_pair's_order": {"agree": 3, "disagree": 0}}, "PBEsol against r²SCAN": {"on_each_member's_sign": {"agree": 3, "disagree": 0}, "on_each_pair's_order": {"agree": 3, "disagree": 0}, "mean_difference": 0.034, "mean_absolute_difference_as_percent_of_the_mean_size": 9.2, "mean_absolute_difference_in_changes_between_members_as_percent_of_their_mean_size": 11.4}, "LAK against r²SCAN": {"on_each_member's_sign": {"agree": 3, "disagree": 0}, "on_each_pair's_order": {"agree": 3, "disagree": 0}, "mean_difference": -0.009, "mean_absolute_difference_as_percent_of_the_mean_size": 11.1, "mean_absolute_difference_in_changes_between_members_as_percent_of_their_mean_size": 17.7}, "HSE06 against r²SCAN": {"on_each_member's_sign": {"agree": 3, "disagree": 0}, "on_each_pair's_order": {"agree": 3, "disagree": 0}, "mean_difference": 0.017, "mean_absolute_difference_as_percent_of_the_mean_size": 2.9, "mean_absolute_difference_in_changes_between_members_as_percent_of_their_mean_size": 0.7}, "r²SCAN with spin–orbit coupling against r²SCAN": {"on_each_member's_sign": {"agree": 3, "disagree": 0}, "on_each_pair's_order": {"agree": 3, "disagree": 0}, "mean_difference": -0.177, "mean_absolute_difference_as_percent_of_the_mean_size": 32.1, "mean_absolute_difference_in_changes_between_members_as_percent_of_their_mean_size": 66.3}}}, {"quantity": "the mean weak-field Hall coefficient at 295 K, for the phonons' own scattering, in 1e-10 m³/C", "methods_and_checks": ["Plane-wave PAW DFT, on perfect crystals at zero pressure, some of which may really be disordered, or stable only at another pressure or temperature. The main method is r²SCAN. The linearised Boltzmann equation was solved at 295 K, at each functional's own 0 K lattice and without spin–orbit coupling, with harmonic phonons and their couplings from density-functional perturbation theory. It leaves out thermal expansion, anharmonicity, defects and all other scattering. The mean is a third of the Hall tensor's trace, and is negative for electrons. Our Hall coefficients missed their lab check, which was fixed beforehand for equal paths. In 15 nonmagnetic compounds at room temperature, two of them silicides and none an aluminide, the main method's differed from the measured ones by a median 59%, with one sign wrong, and 5 of 14 elements' signs were wrong too. For equal times the compounds' differed by 57%, with no sign wrong. With the phonons' own scattering they differed by 39%, with no sign wrong, in the 14 that gave a value. Most of the measurements are of films or were read off figures, and three doubtful ones were left out. Other studies of three of our worst misses, which we looked for only afterwards, differ from those used by up to tenfold and lie nearer to ours, so these figures may overstate our errors up to twofold."], "members": [{"member": "MgAg3 (Pm-3m)", "r²SCAN": -0.52, "PBEsol": -0.406, "RPBE": -0.619}, {"member": "Ag3In (Pm-3m)", "note": "In HSE06 the program warned of a possible lower state, with a gap or unpaired spins, though true metals can get that warning too. None was searched for. In PBEsol the program puts the Hall tensor's numerical error at over 5%.", "r²SCAN": -0.25, "PBEsol": -0.099, "RPBE": -0.418}, {"member": "PtAg3 (Pm-3m)", "r²SCAN": -0.827, "PBEsol": -0.794, "RPBE": -0.839}], "agreement": {"margin": 0.05, "all methods": {"on_each_member's_sign": {"agree": 3, "disagree": 0}, "on_each_pair's_order": {"agree": 3, "disagree": 0}}, "PBEsol against r²SCAN": {"on_each_member's_sign": {"agree": 3, "disagree": 0}, "on_each_pair's_order": {"agree": 3, "disagree": 0}, "mean_difference": 0.0993, "mean_absolute_difference_as_percent_of_the_mean_size": 18.7, "mean_absolute_difference_in_changes_between_members_as_percent_of_their_mean_size": 20.5}, "RPBE against r²SCAN": {"on_each_member's_sign": {"agree": 3, "disagree": 0}, "on_each_pair's_order": {"agree": 3, "disagree": 0}, "mean_difference": -0.093, "mean_absolute_difference_as_percent_of_the_mean_size": 17.5, "mean_absolute_difference_in_changes_between_members_as_percent_of_their_mean_size": 27.0}}}, {"quantity": "the transverse magnetoresistance at 295 K, in 10 T and for a path of 10 nm, in %", "methods_and_checks": ["Plane-wave PAW DFT, on perfect crystals at zero pressure, some of which may really be disordered, or stable only at another pressure or temperature. The main method is r²SCAN. Every method takes the main one's 0 K lattice. The transport is semiclassical, and the scattering isn't calculated: all states are assumed to have equal paths. It's a mean over three axes at right angles, and has no lab check."], "members": [{"member": "MgAg3 (Pm-3m)", "r²SCAN": 2.5, "PBEsol": 2.4, "LAK": 2.5, "HSE06": 2.4, "r²SCAN with spin–orbit coupling": 2.5}, {"member": "Ag3In (Pm-3m)", "note": "In HSE06 the program warned of a possible lower state, with a gap or unpaired spins, though true metals can get that warning too. None was searched for.", "r²SCAN": 1.5, "PBEsol": 1.5, "LAK": 1.6, "HSE06": 1.6, "r²SCAN with spin–orbit coupling": 1.4}, {"member": "PtAg3 (Pm-3m)", "r²SCAN": 1.6, "PBEsol": 1.8, "LAK": 1.4, "HSE06": 1.6, "r²SCAN with spin–orbit coupling": 0.98}], "agreement": {"margin": 0.01, "all methods": {"on_each_member's_sign": {"agree": 3, "disagree": 0}, "on_each_pair's_order": {"agree": 2, "disagree": 1}}, "PBEsol against r²SCAN": {"on_each_member's_sign": {"agree": 3, "disagree": 0}, "on_each_pair's_order": {"agree": 3, "disagree": 0}, "mean_difference": 0.0333, "mean_absolute_difference_as_percent_of_the_mean_size": 5.4, "mean_absolute_difference_in_changes_between_members_as_percent_of_their_mean_size": 30.0}, "LAK against r²SCAN": {"on_each_member's_sign": {"agree": 3, "disagree": 0}, "on_each_pair's_order": {"agree": 2, "disagree": 1}, "mean_difference": -0.0333, "mean_absolute_difference_as_percent_of_the_mean_size": 5.4, "mean_absolute_difference_in_changes_between_members_as_percent_of_their_mean_size": 30.0}, "HSE06 against r²SCAN": {"on_each_member's_sign": {"agree": 3, "disagree": 0}, "on_each_pair's_order": {"agree": 2, "disagree": 0, "too_close_to_tell": 1}, "mean_difference": 0.0, "mean_absolute_difference_as_percent_of_the_mean_size": 3.6, "mean_absolute_difference_in_changes_between_members_as_percent_of_their_mean_size": 20.0}, "r²SCAN with spin–orbit coupling against r²SCAN": {"on_each_member's_sign": {"agree": 3, "disagree": 0}, "on_each_pair's_order": {"agree": 2, "disagree": 1}, "mean_difference": -0.24, "mean_absolute_difference_as_percent_of_the_mean_size": 12.9, "mean_absolute_difference_in_changes_between_members_as_percent_of_their_mean_size": 62.0}}}]}